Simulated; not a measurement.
{"formula": "SrMgPdSi2", "space_group": "I-4m2", "property": "orbital make-up of the electronic states", "method": {"name": "r²SCAN, with Löwdin's projections of the states", "program": "our DFT code", "known_error": "In our tests on 61 crystals, our DFT code and VASP agreed within 0.05 eV on a centre and 1 point on a share nine times in ten, but another choice of orbitals often changes a share by 10 to 60% of itself, and typically moves a centre by 0.1 eV, or by 0.3 for an early metal's d and 0.7 for a metal's p."}, "notes": ["Our DFT code projects the states on free atoms' orbitals, made orthogonal by Löwdin's method, and our own script averages over energy, so counts and shares are approximate.", "A shell's centre is the mean energy of the middle 80% of its filled states, over all its element's atoms, and its marks are the means around their 10% and 90% points. Its count includes its share of the bonds, so a formally empty shell has one too.", "Energies are from the Fermi level, and states are counted down to −12 eV, or −17 for Si 3p. A shell may have gaps between its marks, so its centre is a mean and needn't be a level. Weight in a distant band can pull a mark far out, and the centre too.", "Densities of states are of both spins, and are converged to about 5%, except beside narrow peaks and in dips. Those at the Fermi level are averaged over about 0.1 eV, so beside a steep edge they take in its tail.", "The rest of the states lies in shells that aren't named, such as most elements' outer s, or in no orbital, as between the atoms. Most metals' empty p shells aren't projected on, so their neighbours' counts and shares take in part of that weight.", "The empty d shell of Sr is projected on for the shares, and not for the counts.", "The d shell of Sr is wide enough to take in part of the neighbours' states, so its weight at the Fermi level can be too high."], "values": {"filled_shells": {"Pd 4d": {"electrons_per_atom": 9.4, "centre_eV": -3.11, "lower_mark_eV": -4.2, "upper_mark_eV": -1.5}, "Si 3p": {"electrons_per_atom": 3.6, "centre_eV": -2.47, "lower_mark_eV": -5.3, "upper_mark_eV": -0.5}}, "states_at_the_fermi_level_per_eV_per_atom": 0.3, "mean_states_per_eV_per_atom_in_ranges_from_the_fermi_level": {"−1.5 to 0 eV": 0.56, "−0.3 to 0 eV": 0.34, "0 to 0.3 eV": 0.26, "0 to 1.5 eV": 0.22}, "shares_at_the_fermi_level_percent": {"Si 3p": 52, "Sr 4d": 19, "Pd 4d": 16, "the rest": 14}, "states_at_the_fermi_level_per_eV_per_atom_of_its_element": {"Sr 4d": 0.28, "Pd 4d": 0.23, "Si 3p": 0.39}}, "structure": {"cell": {"a": 4.267, "c": 10.861}, "sites": [["Sr", "2a", 0, 0, 0], ["Mg", "2c", 0, 0.5, 0.25], ["Pd", "2d", 0, 0.5, 0.75], ["Si", "4e", 0, 0, 0.3906]], "relaxed_in": "r²SCAN", "starting_structure": "a calculated one from the Open Quantum Materials Database"}, "ground_state": {"method": "r²SCAN", "program": "our DFT code", "energy_above_hull_meV_per_atom": 36, "magnetic_order": "none"}, "notes_on_the_results": {"notes": ["Within 1.5 eV of the Fermi level the density of states, per eV and atom and averaged over about 0.1 eV, is highest (0.73) at −0.80 eV. It stays above half of that from −2.08 to −0.23 eV, which reaches beyond those 1.5 eV. Within 1.5 eV of the Fermi level it is lowest (0.15) at +1.45 eV."]}, "run_times": {"this_property": ["Our DFT code, r²SCAN single point with density of states, 2 runs (5 atoms, 9×9×9 k-mesh, 17×17×17 k-mesh for the density of states): 36 to 51 s each on 4 vCPUs (AMD EPYC).", "Of these, the runs added for the analysis of the shells (methods run: r²SCAN) used 2.4 vCPU-minutes.", "Of these, the runs added for the analysis of the Fermi level (methods run: r²SCAN) used 3.4 vCPU-minutes.", "A calculation may also rest on runs that weren't added for it."]}}